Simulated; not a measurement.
{"material": "amorphous SiO₂/largely crystalline HfO₂ with an oxide layer of 50% C and 50% Y", "family": "dipole layers between amorphous silica and largely crystalline hafnia", "design": {"dopant": "Y", "codopant": "C", "share": 50}, "added_cations_1e14_per_cm2": {"C": 3.63, "Y": 3.63}, "method": "Learned potentials made this structure. NEP89 quenched the two films, and PET-MAD relaxed them, and then, with every mass set to 25 u, melted the middle of the stack at 5000 K, held it at 3200 K for 4.5 ps, cooled it to 1400 K in 9 ps and then to 100 K, and relaxed it. r²SCAN at 500 eV (PAW, Γ point, dipole correction) then relaxed it for up to 12 steps, towards 0.12 eV/Å. Atoms tagged 0 stayed where the potentials put them, and those tagged 2 moved as one body. The undoped stacks' and crystalline oxides' values were calculated beforehand in the DFT code, with the same PAW files. A threshold shift is the vacuum step of a blank, which is the same stack with a layer of HfO₂, less this stack's. In trials with C alone, no chain of bonds joined the silica to the hafnia in 12 of 16 cells. The shift of such a cell is that of two separate faces with the oxide between them, and not of a bonded gate stack. About half of the carbon was free CO₂.", "check_against_measurements": "This method missed its check: for six elements, differences between mean shifts were 0.32 V off, where 0.25 was allowed and predicting no change gives 0.44. That supports a large change's direction, and not its size. The other quantities are unchecked. No measured shift was compared for C. Measured with Y alone, in other stacks: −0.14 V for 0.1 nm of its oxide, and −0.22 V for 0.7 nm (Zheng et al., IEEE Transactions on Electron Devices, 2022).", "limits": "There is no silicon channel, gate metal or fixed charge, and the layer was put at the interface by hand. The potentials have no explicit long-range electrostatics. PET-MAD's energies favour large dipoles more than r²SCAN's do, so it probably exaggerates differences between layers. The slab's free faces can set its gap. The melt's height is fixed by an assumed volume for each oxide, which the added thickness mostly repeats.", "note": "This is one small glass. Its step scatters from glass to glass by 0.6 to 1.2 V, depending on the layer, so only the mean of many is a prediction. A state's shares are as the DFT code divides it among the atoms, and another division would give other shares.", "zero_of_the_shifts": "The blank only adds HfO₂ to HfO₂, which should shift nothing, yet its vacuum step lies 0.26 ± 0.05 V from that of the stack with no layer, for an unknown cause. So the zero of these shifts is unsure by about that much, and those from the blank were mostly more negative than the measured ones.", "threshold_shift_of_all_cells_V": {"mean": -0.481, "standard_error": 0.088, "cells": 124, "mean_from_the_stack_with_no_layer": -0.215}, "r2SCAN": {"vacuum_step_hafnia_less_silica_eV": 0.255, "slab_gap_eV": 3.329, "highest_filled_state_shares": {"O": 0.94, "Si": 0.0, "Hf": 0.04, "C": 0.0, "Y": 0.01}, "lowest_empty_state_shares": {"O": 0.46, "Si": 0.07, "Hf": 0.0, "C": 0.47, "Y": 0.0}, "threshold_shift_V": -1.672, "largest_force_left_eV_per_angstrom": 0.723, "dopants": {"C": {"effective_coordination_number": 2.83, "oxygen_bond_angstrom": 1.272, "share_of_its_oxygens_on_Si": 0.42, "share_of_its_oxygens_on_Hf": 0.17}, "Y": {"effective_coordination_number": 6.22, "oxygen_bond_angstrom": 2.293, "share_of_its_oxygens_on_Si": 0.33, "share_of_its_oxygens_on_Hf": 0.52}}, "Si_O_Si_bridges": 43, "oxygens_on_one_Si": 11, "O_O_bonds": 0}, "structure_from_the_learned_potentials": {"cell_angstrom": [10.5, 10.5, 30.0], "elements": "O O O O O O Si O O O O O Si Si O O Si O O Si O O Si Si O O O Si O Si Si O O O O O Si O O O Si O O Si Si Si O Si Si Si Si Si O O Si Si O O O O O Si O O Si O O O O O O O Hf O Hf Hf O Hf Hf Hf O Hf O O O O O O O Hf Hf O Hf Hf O O O O Hf O O O Hf O O O O Hf O O O O O Hf O O O Hf Hf Hf O Hf O O O Hf Hf O O O O O O O O O O Hf Hf O O O Hf O C Y O C O C C Y O O O O O Y O O Y O O O O O", "tags": "1101110100001111010000111111010101100110101000101111100111111001100000012111212122221221212121112122112121121112211121111222212211221222212111221111111111111111111111", "positions_angstrom": [[9.061, 6.464, 11.381], [3.714, 0.637, 13.507], [5.738, 10.232, 6.381], [6.428, 8.334, 15.01], [8.657, 0.145, 17.306], [6.454, 3.212, 11.396], [6.43, 6.566, 7.61], [9.148, 6.651, 14.254], [1.25, 0.537, 7.494], [0.655, 1.933, 5.374], [3.642, 8.702, 6.82], [6.142, 5.999, 9.131], [4.947, 3.511, 10.934], [4.88, 6.452, 10.084], [10.067, 1.301, 9.18], [3.255, 8.581, 12.702], [0.728, 7.141, 8.01], [4.704, 2.721, 9.52], [9.621, 7.134, 5.464], [8.644, 1.46, 8.349], [10.139, 5.967, 7.768], [3.02, 0.403, 5.701], [9.656, 6.881, 15.816], [0.595, 0.984, 13.158], [6.413, 0.332, 14.526], [7.686, 0.733, 11.218], [9.253, 9.007, 10.634], [9.878, 6.321, 12.842], [0.461, 9.756, 5.269], [6.62, 9.46, 13.819], [0.999, 1.764, 8.531], [4.492, 5.065, 10.78], [2.16, 6.698, 7.358], [0.668, 7.374, 9.641], [3.963, 0.603, 10.87], [4.944, 6.432, 6.895], [1.363, 0.512, 5.878], [7.827, 2.478, 9.321], [9.947, 0.211, 12.415], [7.773, 0.113, 8.123], [3.781, 1.392, 9.451], [8.379, 9.39, 5.952], [0.413, 7.542, 12.338], [7.14, 9.61, 7.009], [4.124, 10.233, 6.759], [3.674, 7.267, 7.53], [5.735, 2.88, 16.078], [10.28, 2.947, 6.359], [10.123, 7.638, 10.869], [8.671, 10.053, 11.739], [3.349, 1.43, 12.135], [7.773, 2.365, 10.947], [10.471, 4.826, 12.946], [0.056, 8.493, 7.415], [9.87, 8.713, 5.962], [2.936, 9.755, 13.974], [1.751, 1.335, 12.09], [3.526, 9.411, 15.365], [3.943, 2.92, 12.081], [6.576, 6.477, 16.142], [7.231, 4.467, 18.57], [9.252, 5.818, 6.412], [8.962, 2.128, 6.897], [7.914, 9.21, 12.907], [9.55, 3.496, 13.233], [9.746, 4.379, 5.768], [3.961, 7.389, 9.125], [6.796, 8.162, 7.673], [7.65, 5.815, 6.817], [4.055, 0.388, 8.252], [0.745, 3.134, 7.674], [2.256, 1.947, 9.481], [5.238, 6.658, 23.201], [0.071, 4.348, 18.987], [5.408, 0.379, 19.496], [8.902, 5.611, 19.097], [5.237, 2.774, 24.674], [6.795, 7.994, 20.505], [3.488, 4.07, 24.304], [1.548, 0.389, 19.305], [1.738, 2.774, 24.677], [6.989, 9.321, 24.302], [10.488, 0.291, 22.916], [6.988, 2.82, 22.72], [5.54, 10.399, 17.533], [5.24, 8.026, 24.672], [5.238, 10.466, 24.726], [1.324, 10.227, 14.113], [3.486, 2.819, 22.72], [1.726, 5.446, 19.464], [3.488, 9.32, 24.302], [8.764, 1.716, 21.084], [6.986, 4.07, 24.304], [10.486, 3.077, 20.613], [7.32, 9.724, 19.554], [5.265, 6.743, 21.107], [3.488, 0.292, 22.912], [3.483, 1.199, 19.188], [8.736, 6.656, 23.202], [10.491, 8.07, 22.716], [1.662, 1.617, 21.031], [8.715, 4.29, 20.724], [10.488, 9.318, 24.303], [1.732, 4.131, 21.006], [3.489, 5.543, 22.915], [2.052, 9.219, 20.261], [6.948, 1.774, 19.153], [1.737, 6.656, 23.2], [10.111, 9.823, 19.877], [5.81, 6.394, 14.007], [4.762, 7.477, 11.436], [8.738, 8.025, 24.673], [8.737, 10.467, 24.731], [6.943, 3.232, 20.542], [5.248, 1.731, 21.084], [1.791, 6.821, 21.106], [10.489, 2.818, 22.722], [8.729, 0.69, 19.343], [0.16, 8.079, 20.61], [3.467, 2.927, 20.529], [5.09, 9.44, 20.852], [5.239, 1.407, 23.202], [3.489, 8.069, 22.718], [1.738, 5.216, 24.727], [5.237, 5.216, 24.729], [0.257, 9.394, 16.028], [1.738, 1.406, 23.204], [8.739, 2.775, 24.677], [0.686, 7.466, 15.693], [5.201, 4.153, 20.445], [8.734, 5.216, 24.73], [6.986, 5.542, 22.914], [7.632, 7.145, 18.813], [6.991, 8.071, 22.717], [1.737, 8.024, 24.671], [6.99, 0.294, 22.914], [1.739, 10.465, 24.73], [3.682, 7.981, 20.451], [10.487, 4.07, 24.306], [1.26, 10.139, 17.451], [3.169, 6.737, 18.94], [5.33, 7.922, 18.889], [8.74, 1.407, 23.205], [10.486, 5.542, 22.916], [4.563, 3.495, 16.259], [7.603, 4.172, 16.173], [3.17, 4.113, 18.926], [8.93, 1.006, 16.344], [10.473, 1.735, 19.033], [4.473, 8.381, 12.285], [6.234, 6.934, 14.993], [5.03, 5.536, 18.662], [9.231, 5.662, 16.793], [8.363, 3.822, 14.22], [8.778, 7.096, 21.023], [9.022, 2.957, 11.766], [3.533, 2.793, 16.049], [6.915, 8.626, 17.367], [9.002, 8.305, 16.352], [0.136, 6.878, 19.055], [4.725, 0.832, 15.826], [0.118, 2.366, 13.791], [4.596, 4.701, 16.626], [8.631, 2.196, 16.48], [9.563, 0.488, 15.343], [5.393, 9.146, 12.703]]}, "structure_after_r2SCAN": {"cell_angstrom": [10.5, 10.5, 30.0], "elements": "O O O O O O Si O O O O O Si Si O O Si O O Si O O Si Si O O O Si O Si Si O O O O O Si O O O Si O O Si Si Si O Si Si Si Si Si O O Si Si O O O O O Si O O Si O O O O O O O Hf O Hf Hf O Hf Hf Hf O Hf O O O O O O O Hf Hf O Hf Hf O O O O Hf O O O Hf O O O O Hf O O O O O Hf O O O Hf Hf Hf O Hf O O O Hf Hf O O O O O O O O O O Hf Hf O O O Hf O C Y O C O C C Y O O O O O Y O O Y O O O O O", "tags": "1101110100001111010000111111010101100110101000101111100111111001100000012111212122221221212121112122112121121112211121111222212211221222212111221111111111111111111111", "positions_angstrom": [[9.281, 6.655, 11.503], [4.117, 0.541, 13.488], [5.738, 10.232, 6.381], [6.931, 8.279, 14.99], [9.943, 0.249, 17.128], [6.566, 3.231, 11.368], [6.43, 6.566, 7.61], [9.772, 6.732, 14.346], [1.25, 0.537, 7.494], [0.655, 1.933, 5.374], [3.642, 8.702, 6.82], [6.142, 5.999, 9.131], [5.036, 3.492, 10.943], [4.886, 6.42, 10.067], [10.07, 1.292, 9.162], [3.62, 8.474, 12.656], [0.728, 7.141, 8.01], [4.728, 2.684, 9.547], [9.621, 7.134, 5.464], [8.644, 1.46, 8.349], [10.139, 5.967, 7.768], [3.02, 0.403, 5.701], [10.353, 6.862, 15.887], [0.743, 0.991, 13.484], [6.797, 0.293, 14.406], [7.945, 0.786, 11.253], [9.608, 9.157, 10.612], [10.261, 6.407, 12.842], [0.461, 9.756, 5.269], [6.989, 9.386, 13.779], [0.999, 1.764, 8.531], [4.506, 5.028, 10.761], [2.16, 6.698, 7.358], [0.788, 7.363, 9.612], [3.956, 0.576, 10.885], [4.944, 6.432, 6.895], [1.363, 0.512, 5.878], [7.864, 2.498, 9.314], [10.216, 0.253, 12.526], [7.773, 0.113, 8.123], [3.778, 1.372, 9.482], [8.379, 9.39, 5.952], [0.798, 7.584, 12.263], [7.14, 9.61, 7.009], [4.124, 10.233, 6.759], [3.674, 7.267, 7.53], [6.596, 2.478, 16.217], [10.28, 2.947, 6.359], [10.369, 7.746, 10.898], [8.983, 10.137, 11.761], [3.525, 1.396, 12.242], [7.913, 2.414, 10.949], [10.754, 4.88, 12.776], [0.056, 8.493, 7.415], [9.87, 8.713, 5.962], [3.388, 9.639, 13.944], [1.959, 1.383, 12.442], [4.053, 9.254, 15.289], [4.123, 2.881, 12.136], [7.364, 6.413, 16.028], [8.169, 4.184, 18.596], [9.252, 5.818, 6.412], [8.962, 2.128, 6.897], [8.247, 9.157, 12.824], [9.782, 3.604, 13.129], [9.746, 4.379, 5.768], [3.961, 7.389, 9.125], [6.796, 8.162, 7.673], [7.65, 5.815, 6.817], [4.055, 0.388, 8.252], [0.745, 3.134, 7.674], [2.248, 1.923, 9.493], [6.172, 6.482, 23.12], [0.948, 4.265, 18.951], [6.33, 0.107, 19.409], [9.753, 5.5, 19.108], [6.171, 2.598, 24.594], [7.683, 7.93, 20.511], [4.421, 3.894, 24.224], [2.468, 0.274, 19.245], [2.672, 2.599, 24.596], [7.923, 9.145, 24.221], [11.422, 0.115, 22.835], [7.922, 2.644, 22.639], [6.469, 10.306, 17.377], [6.174, 7.85, 24.591], [6.171, 10.29, 24.646], [1.793, 9.992, 14.107], [4.42, 2.643, 22.639], [2.671, 5.304, 19.381], [4.422, 9.145, 24.221], [9.688, 1.541, 20.984], [7.919, 3.894, 24.223], [11.407, 2.965, 20.552], [8.324, 9.506, 19.363], [6.181, 6.604, 20.977], [4.422, 0.116, 22.832], [4.427, 0.999, 19.077], [9.67, 6.48, 23.121], [11.425, 7.895, 22.635], [2.617, 1.476, 20.952], [9.631, 4.144, 20.707], [11.422, 9.142, 24.222], [2.666, 3.991, 20.914], [4.423, 5.367, 22.834], [2.954, 9.103, 20.215], [7.862, 1.523, 19.067], [2.671, 6.48, 23.119], [11.06, 9.681, 19.727], [6.36, 6.323, 13.98], [5.128, 7.436, 11.358], [9.672, 7.849, 24.592], [9.671, 10.291, 24.65], [7.88, 3.009, 20.458], [6.174, 1.529, 20.971], [2.696, 6.679, 21.02], [11.423, 2.642, 22.641], [9.674, 0.55, 19.238], [1.096, 7.95, 20.526], [4.416, 2.742, 20.46], [6.13, 9.337, 21.02], [6.173, 1.231, 23.121], [4.423, 7.894, 22.637], [2.671, 5.04, 24.646], [6.171, 5.04, 24.648], [1.042, 9.348, 16.116], [2.672, 1.23, 23.123], [9.673, 2.6, 24.596], [1.39, 7.412, 15.78], [6.147, 3.975, 20.487], [9.668, 5.04, 24.65], [7.92, 5.366, 22.834], [8.063, 6.758, 18.829], [7.925, 7.895, 22.636], [2.671, 7.849, 24.59], [7.924, 0.118, 22.833], [2.673, 10.29, 24.649], [4.588, 7.923, 20.447], [11.421, 3.894, 24.225], [2.276, 10.153, 17.332], [4.166, 6.596, 18.947], [6.026, 8.277, 18.923], [9.674, 1.232, 23.124], [11.419, 5.367, 22.836], [5.541, 3.245, 16.362], [8.203, 4.162, 16.189], [4.145, 3.962, 18.887], [9.947, 1.125, 16.176], [11.413, 1.638, 18.98], [4.827, 8.295, 12.251], [6.86, 6.867, 14.926], [6.028, 5.413, 18.842], [9.924, 5.618, 16.826], [8.615, 4.02, 14.114], [9.681, 6.979, 20.867], [9.175, 3.069, 11.687], [4.395, 2.783, 16.1], [7.599, 8.433, 17.319], [9.726, 8.281, 16.487], [1.018, 6.764, 18.971], [5.263, 0.622, 15.894], [0.276, 2.502, 13.781], [5.828, 4.443, 16.745], [9.535, 2.258, 16.239], [10.526, 0.541, 15.109], [5.752, 9.016, 12.705]]}, "run_times": ["melt and quench of 2 cells with the learned potential PET-MAD, 64 runs (166 atoms): 2,106 to 6,745 s each on 4 vCPUs (AMD EPYC, Intel Xeon).", "r²SCAN relaxation, 125 runs (166 atoms): 161 to 999 s each on 16 vCPUs (AMD EPYC, Intel Xeon).", "HSE06 single point, 4 runs (166 atoms): 435 to 1,223 s each on 16 vCPUs (AMD EPYC, Intel Xeon)."]}